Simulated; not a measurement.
{"formula": "Cs2AgPuBr6", "space_group": "P-3m1", "property": "band gap", "method": {"name": "HSE06, without phonons or spin–orbit coupling", "program": "dft", "known_error": "We have no test on such magnets, and in our tests on four magnetic dioxides of actinides HSE06 missed the measured gap by 0.3 eV on average."}, "notes": ["The least direct gap is taken within one spin.", "Spin–orbit coupling, which is left out, splits a partly filled f shell, and may change this gap markedly.", "The remaining notes are on the crystal's structure and ground state.", "A partly filled 5f shell has several states in r²SCAN, and a calculation can end in one that is up to 0.1 eV per atom above the lowest, with another gap and another ranking of the magnetic orders.", "r²SCAN puts the filled 5f levels of plutonium too high and the empty ones too low, so the real gap may be much wider than r²SCAN's, as it was by 1.5 to 2 eV in our tests of three dioxides.", "r²SCAN+rVV10 can choose the wrong magnetic order, or give one to a crystal that really has none."], "caution": "The crystal's structure or ground state is in some doubt; see the notes after the results.", "structure": {"cell": {"a": 7.775, "c": 6.674}, "sites": [["Cs", "2d", "1/3", "2/3", 0.2395], ["Ag", "1a", 0, 0, 0], ["Pu", "1b", 0, 0, 0.5], ["Br", "6i", 0.1728, 0.8272, 0.7491]], "relaxed_in": "r²SCAN+rVV10", "starting_structure": "a calculated one from the Alexandria database"}, "values": {"band_gap_eV": 3.3, "gap_type": "indirect, but nearly direct", "valence_top_at": "A", "conduction_bottom_at": "M", "least_direct_gap_eV": 3.32, "least_direct_gap_at": "L", "band_gap_with_spin_orbit_eV": null}, "ground_state": {"method": "r²SCAN+rVV10", "program": "dft", "energy_above_hull_meV_per_atom": 0, "band_gap_eV": 1.07, "band_gap_with_spin_orbit_eV": 0.93, "magnetic_order": "ferromagnetic", "kind_of_order_is_decided_in_this_method": false}, "notes_on_the_results": {"notes": ["Both edges belong to the majority spin.", "HSE06 with spin–orbit coupling isn't set up here for magnets. The change that the coupling makes in r²SCAN+rVV10 would leave a gap of 3.16 eV, but what it does to this partly filled shell there needn't hold in HSE06.", "The remaining notes are on the crystal's structure and ground state.", "The ground state's moments on plutonium are the spins alone, without the orbital moments that spin–orbit coupling brings. The real moments on plutonium, and their order, may be quite different, or they may vanish.", "The magnetic order is undecided, since the lowest states are too close to rank with confidence.", "A distortion to a lower symmetry strains the crystal by up to 0.6% and shifts atoms by up to 0.06 Å, which is averaged out in the structure that is given."]}, "run_times": {"this_property": ["HSE06 single point with band energies, 2 runs (10 atoms, 3×3×3 k-mesh, bands at 5 k-points, spin-polarised): 4.3 to 6.0 min each on 16 vCPUs (Intel Xeon).", "PBEsol+U single point, 3 runs (10 atoms, 9 k-points, spin-polarised): 8 to 30 s each on 4 vCPUs (Intel Xeon), summing to 49 s.", "PBEsol+U search for the lowest filling of the orbitals (10 atoms, 9 k-points, spin-polarised, light settings): 59 s on 4 vCPUs (Intel Xeon).", "Together these used 2.9 vCPU-hours."]}}